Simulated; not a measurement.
{"property": "core-level binding energies and their shifts (XPS)", "surface": "amorphous SiO₂ with 4.1 OH per nm²", "species": "What this step leaves on the surface.", "step": "Later ligand exchange, on amorphous SiO₂ with 4.1 OH per nm²: first Hf(OMe)₄ monomer binds at O–H and loses OMe as MeOH; and in this step the grafted group loses OMe as MeOH to another O–H", "equation": "O–H* + O–Hf(OMe)₃* → (O)₂Hf(OMe)₂* + MeOH", "notation": "A star marks what is bound to the surface. The atoms before a grafted atom count the surface's hydrogens that its ligands have taken, and it may be bonded to more. OMe is methoxo.", "molecules": ["Hf(OMe)₄, tetramethoxohafnium", "MeOH, methanol"], "structure_from": "r²SCAN+rVV10 in our DFT code relaxed it, after a search with a learned potential. In that functional the step's energy is +0.57 eV, where a negative one is downhill. That doesn't show that the step occurs, and the product may have lower forms.", "series": ["Core levels after a step on several surfaces: first Hf(OMe)₄ monomer binds at X–H and loses OMe as MeOH; and in this step the grafted group loses OMe as MeOH to another X–H, changing the surface", "Core levels after a step on amorphous SiO₂ with 4.1 OH per nm²: first M(OMe)₄ binds at O–H and loses OMe as MeOH; and in this step the grafted group loses OMe as MeOH to another O–H, changing the central atom M", "Core levels after a step on amorphous SiO₂ with 4.1 OH per nm²: first HfL₄ binds at O–H and loses L as HL; and in this step the grafted group loses L as HL to another O–H, changing the ligand L"], "slab": "The slab was cut from a glass that the learned potential PET-MAD-S 1.6 quenched from the melt, and that r²SCAN+rVV10 relaxed to zero stress. Its lower part is held, and the cut bonds there are capped with H or OH. That potential chose which silanols to condense, and annealed the top, and r²SCAN+rVV10 then chose among several forms. Here its cell has 62 O, 29 Si, 16 H, Hf and 2 C in all, on 1.45 nm², which makes 0.69 of the added species per nm². This is one patch of 1.5 nm² of one glass, whose sites differ from each other and from other patches'. It has strained small rings, and hollows about 5 Å deep. The clean face is metastable, as a rearranged form of a slab of 101 atoms lies about 1.6 eV lower in r²SCAN+rVV10.", "definition": "A binding energy is the energy that takes one electron out of that atom's core shell, with the other electrons relaxed and the nuclei held, as in the main line of an X-ray photoelectron spectrum (XPS). It counts from the clean face's vacuum level, with the substrate's own lines held where they are on the clean face, as spectra are aligned in practice. A measured spectrum counts from the sample's Fermi level, and so lies several eV lower, so it's the distances between the lines here, the substrate's included, that compare with one. A shift is this line less the other, so that a positive one is a higher binding energy. Its initial-state part is the change in the depth of the shell's Kohn–Sham level without a hole, and its final-state part is the rest, which is negative where the hole is better screened. Satellites, multiplets and vibrations are left out.", "method": "Plane-wave PAW DFT in VASP 6.6.1, in r²SCAN, HSE06 and PBEsol, all on that one structure, with a cutoff of 450 eV, real-space projectors, Gaussian smearing of 0.05 eV, the Γ point, and the Coulomb kernel cut off across the vacuum. The PAW files are O, Si_GW, H, Hf_sv_GW and C. Each energy is the difference of two self-consistent total energies, with and without the hole (ΔSCF). The hole is spherical and has no spin, and the rest of the core is frozen. The runs have no spin. The electron leaves the slab. Our own classical correction turns the thin slab, with a hole in every cell, into a thick solid with one hole. It treats the hole as a charge in a layered dielectric (after Komsa and Pasquarello, Phys. Rev. Lett. 110, 095505, 2013), whose permittivity is the slab's own answer to a field in r²SCAN. With a hole the bands' fillings are held, with few or no empty bands, so VASP's warnings of too few bands and of their order are expected. The energy is minimised until a step gains under 3 meV, or for at most 16 steps (twice, if those still gain over 30), in PBEsol from the ground state's orbitals, and then in each other functional from the last one's. That aims at the state which grows out of the ground state, though where the hole pulls an empty level down, electrons can drift into it. Charges are Bader's, from critic2, and count the hole's own. They're only a rough guide to a shift, since a hole makes its atom's basin swell, and the border between two atoms of one element moves easily. So a species' gain of Bader electrons overstates what the hole draws from the slab, most of all where its atom is bonded to the surface. A bond here is a distance within about 0.4 Å of the sum of two covalent radii.", "scale": "The calculation gives only differences, so each functional is made to match one measured line of each element, which no shift depends on: Hf 4f7/2 at 14.2 eV from the Fermi level in hafnium (as given by the X-Ray Data Booklet), with HSE06 made to match r²SCAN on HfCl4 gas instead; O 1s at 539.9 eV in H2O gas (as given by Ozaki et al., 2016); C 1s at 290.84 eV in CH4 gas (as given by Wang and Chong, 2025); Si 2p3/2 at 107.1 eV in SiH4 gas (our estimate from the 107.3 eV that Ozaki et al., 2016 give for Si 2p, which we take for the doublet's centre). ", "known_errors": "Our lab check was on OH, water and small molecules on oxides, half of them on TiO₂. r²SCAN missed 14 measured shifts between two lines of one element in one sample by 0.30 eV on average, or 11% of their mean size (HSE06 by 0.31 eV and PBEsol by 0.29 eV), and by 1.1 at most, and had the right sign in 14 of the 14 of 0.2 eV or more. It missed 4 distances between lines of unlike elements by 0.34 eV on average, or 0.16% (HSE06 by 0.26 eV and PBEsol by 0.53 eV), and by 0.5 at most. That met our own marks. It had no case like this one, with such a species on this sort of substrate, so these values' errors may be larger. A transition metal's own line in a compound is less sure: r²SCAN missed 6 measured shifts of Ti, Cr, Fe and Co between gases by 0.45 eV on average, or 18% (HSE06 by 0.30 eV). The scale of Hf is set in a metallic crystal, and carries over to other materials less well. On such scales r²SCAN's binding energies of gases were off from measurements by -0.1 to +0.1 eV for Sn, -1.2 to -0.3 eV for Ti, -1.1 to -0.3 eV for Cr, +0.3 to +0.4 eV for Fe and +0.2 to +0.9 eV for Co (at most 0.3%), and no other element was tested. A distance between such a line and another element's has that error too, and shifts between like compounds should be surer. On the molecules by which we chose the PAW files, r²SCAN's shifts differed on average from those of all-electron PySCF, whose whole core relaxes, by 0.04 eV for Hf (2%; 3 molecules; 0.25 eV in the final-state part alone), 0.03 eV for O (2%; 8 molecules; 0.05 eV in the final-state part alone), 0.05 eV for C (1%; 10 molecules; 0.03 eV in the final-state part alone) and 0.18 eV for Si (7%; 6 molecules; 0.11 eV in the final-state part alone). In tests on a few insulators and semiconductors, a line moved by 0.03 eV on average and 0.16 at most with the holes twice as far apart, at the same coverage (21 holes, in PBEsol); by 0.03 eV on average and 0.10 at most with a thicker slab (9 holes, in PBEsol); by 0.01 eV on average and 0.08 at most with a finer k-mesh (15 holes, in PBEsol); by 0.03 eV on average and 0.13 at most with a cutoff of 600 eV and exact projectors (9 holes, in r²SCAN). Between our thin slabs of one compound, the distance of the substrate's own lines from each other varies by up to about 0.4 eV (0.7 in SrTiO₃). No shift of a surface species from a free molecule was checked against measurements, and such a one also has the error of the face's vacuum level. The lines are for this coverage, and include the field of the species in the other cells. In three PBEsol tests outside metals, a quarter of the coverage moved a line by 0.14 to 0.37 eV, or 14 to 27% of the species' change to the vacuum level. A line also depends on its structure: bonds 0.02 Å shorter moved one molecule's Hf 4f by 0.22 eV.", "substrate": {"about": "Its own lines are of a hole on one atom near the clean slab's middle, which is only 5 Å under its outermost atoms, moved by their initial-state shifts to the mean of that element's atoms there.", "binding_energy_eV": {"Si 2p3/2": {"r²SCAN": 108.86, "HSE06": 108.91, "PBEsol": 108.59}, "O 1s": {"r²SCAN": 538.2, "HSE06": 538.17, "PBEsol": 538.16}}, "standard_deviation_of_those_atoms'_levels_in_r²SCAN_eV": {"Si": 0.18, "O": 0.16}, "electronic_permittivity_in_the_slab's_middle_in_r²SCAN": 2.3, "change_of_the_vacuum_level_from_the_clean_face's_in_r²SCAN_eV": -0.49}, "lines": [{"line": "Hf 4f7/2", "atom": "Hf1", "which_is": "Hf in C2H6HfO2, bonded to 2 O, and to 3 O of the surface", "atoms_like_it_with_itself": 1, "bond_lengths_ang": {"O": [1.89, 2.01], "surface O": [1.95, 1.97, 2.4]}, "height_over_the_clean_face's_outermost_heavy_atom_ang": 0.5, "binding_energy_eV": {"r²SCAN": 22.49, "HSE06": 22.52, "PBEsol": 22.13}, "shifts": [{"from": "free Hf(OMe)4's Hf bonded to 4 O", "eV": {"r²SCAN": 0.96, "HSE06": 0.98, "PBEsol": 0.93}, "initial-state_part_in_r²SCAN_eV": 1.55, "final-state_part_in_r²SCAN_eV": -0.59}], "in_r²SCAN": {"bader_charge_without_and_with_the_hole_e": [2.62, 2.78], "species'_gain_of_bader_electrons_with_the_hole": 0.43, "correction_for_the_hole's_images_already_included_eV": 2.45}}, {"line": "O 1s", "atom": "O2", "which_is": "O in C2H6HfO2, bonded to C and Hf", "atoms_like_it_with_itself": 2, "bond_lengths_ang": {"C": [1.41], "Hf": [2.01]}, "hydrogen_bonds": ["accepted from O, 1.66 Å from the H"], "height_over_the_clean_face's_outermost_heavy_atom_ang": 0.7, "binding_energy_eV": {"r²SCAN": 537.47, "HSE06": 537.47, "PBEsol": 537.58}, "shifts": [{"from": "the substrate's own line", "eV": {"r²SCAN": -0.73, "HSE06": -0.7, "PBEsol": -0.58}, "initial-state_part_in_r²SCAN_eV": -0.44, "final-state_part_in_r²SCAN_eV": -0.29}, {"from": "free Hf(OMe)4's O bonded to C and Hf", "eV": {"r²SCAN": 0.59, "HSE06": 0.6, "PBEsol": 0.57}, "initial-state_part_in_r²SCAN_eV": 1.17, "final-state_part_in_r²SCAN_eV": -0.58}], "in_r²SCAN": {"bader_charge_without_and_with_the_hole_e": [-1.24, -0.71], "species'_gain_of_bader_electrons_with_the_hole": 0.19, "correction_for_the_hole's_images_already_included_eV": 2.45}}, {"line": "C 1s", "atom": "C3", "which_is": "C in C2H6HfO2, bonded to 3 H and O", "atoms_like_it_with_itself": 1, "bond_lengths_ang": {"H": [1.09, 1.09, 1.09], "O": [1.41]}, "height_over_the_clean_face's_outermost_heavy_atom_ang": 3.2, "binding_energy_eV": {"r²SCAN": 292.33, "HSE06": 292.36, "PBEsol": 292.26}, "shifts": [{"from": "free Hf(OMe)4's C bonded to 3 H and O", "eV": {"r²SCAN": 0.35, "HSE06": 0.35, "PBEsol": 0.33}, "initial-state_part_in_r²SCAN_eV": 0.81, "final-state_part_in_r²SCAN_eV": -0.46}], "in_r²SCAN": {"bader_charge_without_and_with_the_hole_e": [0.56, -0.51], "species'_gain_of_bader_electrons_with_the_hole": 0.13, "correction_for_the_hole's_images_already_included_eV": 2.68}}, {"line": "C 1s", "atom": "C4", "which_is": "C in C2H6HfO2, bonded to 3 H and O", "atoms_like_it_with_itself": 1, "bond_lengths_ang": {"H": [1.09, 1.1, 1.1], "O": [1.41]}, "height_over_the_clean_face's_outermost_heavy_atom_ang": 0.9, "binding_energy_eV": {"r²SCAN": 292.58, "HSE06": 292.61, "PBEsol": 292.49}, "shifts": [{"from": "free Hf(OMe)4's C bonded to 3 H and O", "eV": {"r²SCAN": 0.6, "HSE06": 0.6, "PBEsol": 0.56}, "initial-state_part_in_r²SCAN_eV": 1.25, "final-state_part_in_r²SCAN_eV": -0.65}], "in_r²SCAN": {"bader_charge_without_and_with_the_hole_e": [0.61, -0.54], "species'_gain_of_bader_electrons_with_the_hole": 0.12, "correction_for_the_hole's_images_already_included_eV": 2.47}}, {"line": "O 1s", "atom": "O5", "which_is": "surface O bonded to H and Si, and to Hf of the species", "atoms_like_it_with_itself": 1, "bond_lengths_ang": {"H": [0.97], "Si": [1.68], "species Hf": [2.4]}, "height_over_the_clean_face's_outermost_heavy_atom_ang": -0.3, "binding_energy_eV": {"r²SCAN": 539.95, "HSE06": 539.96, "PBEsol": 539.84}, "shifts": [{"from": "the substrate's own line", "eV": {"r²SCAN": 1.75, "HSE06": 1.79, "PBEsol": 1.68}, "initial-state_part_in_r²SCAN_eV": 1.41, "final-state_part_in_r²SCAN_eV": 0.34}], "in_r²SCAN": {"bader_charge_without_and_with_the_hole_e": [-1.45, null], "correction_for_the_hole's_images_already_included_eV": 2.35}}, {"line": "O 1s", "atom": "O6", "which_is": "surface O bonded to Si, and to Hf of the species", "atoms_like_it_with_itself": 1, "bond_lengths_ang": {"Si": [1.58], "species Hf": [1.95]}, "height_over_the_clean_face's_outermost_heavy_atom_ang": -0.6, "binding_energy_eV": {"r²SCAN": 536.75, "HSE06": 536.74, "PBEsol": 536.81}, "shifts": [{"from": "the substrate's own line", "eV": {"r²SCAN": -1.45, "HSE06": -1.43, "PBEsol": -1.35}, "initial-state_part_in_r²SCAN_eV": -1.12, "final-state_part_in_r²SCAN_eV": -0.33}], "in_r²SCAN": {"bader_charge_without_and_with_the_hole_e": [-1.46, -0.82], "correction_for_the_hole's_images_already_included_eV": 2.34}}, {"line": "O 1s", "atom": "O7", "which_is": "surface O bonded to Si, and to Hf of the species", "atoms_like_it_with_itself": 1, "bond_lengths_ang": {"Si": [1.59], "species Hf": [1.97]}, "height_over_the_clean_face's_outermost_heavy_atom_ang": -0.1, "binding_energy_eV": {"r²SCAN": 537.1, "HSE06": 537.1, "PBEsol": 537.15}, "shifts": [{"from": "the substrate's own line", "eV": {"r²SCAN": -1.1, "HSE06": -1.07, "PBEsol": -1.01}, "initial-state_part_in_r²SCAN_eV": -0.71, "final-state_part_in_r²SCAN_eV": -0.39}], "in_r²SCAN": {"bader_charge_without_and_with_the_hole_e": [-1.46, -0.82], "correction_for_the_hole's_images_already_included_eV": 2.36}}], "agreement_of_the_functionals": {"shifts_whose_sign_they_agree_on": 8, "shifts_whose_sign_they_disagree_on": 0, "their_mean_span": "0.07 eV, or 8% of the shifts' mean size"}, "clean_face's_top_atoms'_binding_energies_in_r²SCAN_eV": ["O bonded to H and Si, 0.0 Å deep: 537.80", "O bonded to H and Si, 0.4 Å deep: 538.92", "O bonded to 2 Si, 2.8 Å deep: 538.15"], "structure": {"about": "In Å, with z along the outward normal. The atoms with lines are numbered, and the rest of the species and the slab's nearest atoms follow.", "cell_ang": [[12.048, 0.0, 0.0], [-0.184, 12.041, 0.0], [0.0, 0.0, 25.0]], "atoms": ["Hf1 0.00 0.00 0.00", "O2 1.71 -1.02 0.20", "C3 -1.31 1.08 2.72", "C4 3.10 -0.88 0.40", "O5 1.72 1.48 -0.78", "O6 -0.97 1.26 -1.12", "O7 -1.19 -1.45 -0.60", "O -0.45 0.51 1.77", "H -1.98 0.32 3.12", "H -1.90 1.89 2.27", "H -0.72 1.49 3.54", "H 3.52 -1.78 0.84", "H 3.63 -0.70 -0.55", "H 3.31 -0.05 1.10", "H 2.57 1.12 -0.52", "Si -1.12 2.56 -2.02", "Si -1.71 -2.28 -1.86", "H 1.72 -2.56 -0.43", "Si 1.82 2.73 -1.90", "O -0.57 -3.42 -2.18", "O -1.39 2.08 -3.57", "O 0.36 3.32 -2.05", "O -2.23 3.53 -1.41", "O 1.82 -3.41 -0.91", "O 2.87 3.84 -1.32", "O -2.09 -1.32 -3.15", "O 2.42 2.13 -3.30", "O -3.00 -3.22 -1.61", "Si 1.04 -3.52 -2.31", "H -2.27 4.48 -1.61"]}, "run_times": ["the ground state of a slab in VASP, in PBEsol and then r²SCAN and then HSE06, with its answer to a field (110 atoms): 1,226 s on 16 vCPUs (AMD EPYC).", "a core hole of a slab in VASP, in PBEsol and then r²SCAN and then HSE06, 7 runs (110 atoms): 654 to 979 s each on 16 vCPUs (AMD EPYC)."]}